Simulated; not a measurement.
{"formula": "Na3Ag2Sn4", "space_group": "C2/m", "property": "electric field gradients and quadrupole couplings", "method": {"name": "r²SCAN", "program": "dft", "known_error": "In our tests on 74 crystals, 83 quadrupole couplings of various elements lay typically 10% from the measured ones, and within 25% four times in five, though small ones can be far off."}, "notes": ["The gradients are for atoms at rest. Vzz is the tensor's principal value of largest size. A coupling is the size of eQVzz/h, for the isotope's tabulated quadrupole moment Q (Stone, IAEA, INDC(NDS)-0833, 2021). A site's number counts its element's sites in the structure's order.", "Spin–orbit coupling is left out, which can move the gradients at and beside Sn. In our tests it moved some heavy elements' by next to nothing, and Bi's in Bi₂Se₃ by over half."], "caution": "Some of these results are doubtful; see the notes after them.", "structure": {"cell": {"a": 11.172, "b": 4.762, "c": 9.368, "beta": 114.63}, "sites": [["Na", "2a", 0, 0, 0], ["Na", "4i", 0.3188, 0, 0.3744], ["Ag", "4i", 0.4098, 0, 0.7385], ["Sn", "4i", 0.0165, 0, 0.3533], ["Sn", "4i", 0.2535, 0, 0.9048]], "relaxed_in": "r²SCAN", "starting_structure": "a calculated one from the Alexandria database"}, "values": {"sites": {"Na1": {"Vzz_1e21_V_per_m2": -0.17, "asymmetry": 0.45, "Vzz_axis": "towards a neighbouring Sn", "isotope": "23Na", "quadrupole_coupling_size_MHz": 0.427, "highest_NQR_line_MHz": 0.221}, "Na2": {"Vzz_1e21_V_per_m2": -0.27, "asymmetry": 0.8, "Vzz_axis": "at 73° to its shortest bond (to Ag)", "isotope": "23Na", "quadrupole_coupling_size_MHz": 0.688, "highest_NQR_line_MHz": 0.379}, "Ag": {"Vzz_1e21_V_per_m2": 13.7, "asymmetry": 0.09}, "Sn1": {"Vzz_1e21_V_per_m2": -9.23, "asymmetry": 0.51}, "Sn2": {"Vzz_1e21_V_per_m2": -10.3, "asymmetry": 0.3}}}, "ground_state": {"method": "r²SCAN", "program": "dft", "energy_above_hull_meV_per_atom": 4, "magnetic_order": "none"}, "notes_on_the_results": {"notes": ["At Ag, Sn1 and Sn2, a coarser mesh of k-points may change the gradient by up to a quarter, or by 0.04 × 10²¹ V/m² where it is small.", "Where the asymmetry is near 1, Vzz's sign and axis say little."]}, "run_times": {"this_property": ["r²SCAN single point with electric field gradients, 2 runs (9 atoms): 25 s (980 k-points) and 47 s (1,944 k-points) on 16 vCPUs (Intel Xeon)."]}}